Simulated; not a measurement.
{"formula": "HAs2PO6", "space_group": "P2_1/c", "property": "spin–orbit splittings at the band edges", "method": {"name": "r²SCAN with spin–orbit coupling", "program": "dft", "known_error": "In our tests on 11 semiconductors with no atom heavier than tellurium, r²SCAN's split-off energies were typically 5% under the measured ones (in Carrier and Wei, arXiv:cond-mat/0403409), while its gaps are usually too narrow, and its spin splittings have had only one test against measurement (Sakano et al., arXiv:1205.3005)."}, "notes": ["The bands, and so the gap, were made self-consistent with spin–orbit coupling, with no atom moved.", "The crystal has an inversion, which with time reversal keeps every level twofold, so no band's spins are split.", "Coordinates of k are in the reciprocal axes of the conventional cell.", "The remaining notes are on the crystal's structure and ground state.", "The gap in r²SCAN+rVV10 is typically 20 to 30% too narrow, by our tests."], "caution": "The crystal's structure or ground state is in some doubt; see the notes after the results.", "values": {"r²SCAN_gap_without_the_coupling_eV": 4.57, "r²SCAN_gap_with_the_coupling_eV": 4.56, "valence_top_at": "Γ", "conduction_bottom_at": "zone-boundary point k = (0.5, 0.5, −1)", "valence_spin_splitting_meV": 0, "valence_spin_splitting_coefficient_α_eV_Å": 0, "conduction_spin_splitting_meV": 0, "conduction_spin_splitting_coefficient_α_eV_Å": 0}, "structure": {"cell": {"a": 4.91, "b": 9.443, "c": 12.59, "beta": 113.31}, "sites": [["H", "4e", 0.1471, 0.1139, 0.263], ["As", "4e", 0.0977, 0.0576, 0.8738], ["As", "4e", 0.2323, 0.0441, 0.6486], ["P", "4e", 0.2868, 0.7549, 0.364], ["O", "4e", -0.1432, 0.1277, 0.587], ["O", "4e", -0.1255, 0.2318, 0.2642], ["O", "4e", 0.2139, 0.4711, 0.7347], ["O", "4e", 0.3022, 0.6179, 0.4338], ["O", "4e", 0.3222, 0.0927, 0.7938], ["O", "4e", 0.6159, 0.7997, 0.3965]], "relaxed_in": "r²SCAN+rVV10", "starting_structure": "a calculated one from the Materials Project"}, "ground_state": {"method": "r²SCAN+rVV10", "program": "dft", "energy_above_hull_meV_per_atom": 49, "magnetic_order": "none"}, "notes_on_the_results": {"notes": ["Without the coupling, neither edge is a threefold level that lies clear of the other bands, so no split-off energy is given.", "The remaining notes are on the crystal's structure and ground state.", "The crystal's relaxation moved far from the starting structure."]}, "run_times": {"this_property": ["r²SCAN single point (40 atoms, 16 k-points): 22 s on 4 vCPUs (AMD EPYC).", "r²SCAN single point (40 atoms, 72 k-points): 15 s on 16 vCPUs (AMD EPYC).", "r²SCAN single point with band energies, 2 runs (40 atoms, 16 k-points): 12 s (bands at 30 k-points) and 33 s (bands at 75 k-points) on 16 vCPUs (AMD EPYC).", "r²SCAN+SOC single point with band energies (40 atoms, 16 k-points, with a search for the band edges over many further k-points): 32 s on 16 vCPUs (AMD EPYC).", "Together these used 26 vCPU-minutes."]}}